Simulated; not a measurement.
{"formula": "Cu(H2PO2)2", "space_group": "P2_1/c", "property": "band gap and magnetic moments under pressure", "method": {"name": "r²SCAN+rVV10, from cells of slightly less and more volume with the shape and atoms relaxed, at 0 K", "program": "dft", "known_error": "In our tests of r²SCAN on nine mostly stiff crystals without moments, the gap's dE/d ln V was on average 1.0 eV from the measured one and its dE/dP 7 meV per GPa, though a soft crystal's error per GPa can be many times that, and those tests say nothing of a magnet's slopes."}, "notes": ["Its molecules, chains or layers are only weakly bound to one another, so the modulus, and any slope per GPa, is rough.", "The remaining notes are on the crystal's structure and ground state.", "r²SCAN binds monovalent Cu in oxides too weakly against divalent Cu and the metal, by about 0.1 eV for each Cu atom in our test against measurement. So it makes Cu₂O unstable against CuO and Cu, though the real one is stable.", "Without a U, the gap in r²SCAN+rVV10 of a compound with moments on an open d shell can be several times too narrow.", "r²SCAN+rVV10 can choose the wrong magnetic order, or give one to a crystal that really has none."], "caution": "Some of these results are doubtful; see the notes after them.", "structure": {"cell": {"a": 7.049, "b": 5.26, "c": 6.147, "beta": 98.06}, "sites": [["Cu", "2a", 0, 0, 0], ["H", "4e", 0.3037, 0.083, 0.4605], ["H", "4e", 0.4357, 0.5196, 0.2988], ["P", "4e", 0.2655, 0.5442, 0.1506], ["O", "4e", 0.1023, 0.1024, 0.7317], ["O", "4e", 0.238, 0.6736, 0.6033]], "relaxed_in": "r²SCAN+rVV10", "starting_structure": "a measured one from the Crystallography Open Database"}, "values": {"gap_slope_with_pressure_meV_per_GPa": null, "gap_slope_with_log_volume_eV": null, "least_direct_gap_slope_with_log_volume_eV": 2.68, "log_moment_slope_with_log_volume": 0.06, "hydrostatic_bulk_modulus_GPa": 22.3}, "ground_state": {"method": "r²SCAN+rVV10", "program": "dft", "energy_above_hull_meV_per_atom": 176, "band_gap_eV": 1.83, "magnetic_order": "ferromagnetic", "kind_of_order_is_decided_in_this_method": false}, "notes_on_the_results": {"notes": ["With 2% less and more volume (steps of 0.02 in ln V), and the shape and atoms relaxed, in the same magnetic order, the pressure changes by +0.48 and −0.41 GPa, which is a bulk modulus of 22.3 GPa. Each 1% of volume changes a by 0.40%, b by 0.38% and c by 0.25%, and the angles too.", "The r²SCAN+rVV10 gap changes by −60 meV when squeezed and by +48 meV when stretched. Those make no single slope, as the top of the valence bands moves to another k-point when stretched. The squeezed side alone gives a dE/d ln V of 2.98 eV and the stretched side 2.39, and neither counts as a result.", "The least direct gap changes by −54 meV when squeezed and by +53 meV when stretched, so its dE/d ln V is 2.68 eV and its dE/dP is −120.2 meV per GPa.", "The integral of the spin density's size, which is 0.10 μB per atom, changes by −0.12% when squeezed and by +0.12% when stretched, so d ln m/d ln V is 0.06. The net moment doesn't change.", "The remaining notes are on the crystal's structure and ground state.", "The magnetic order is undecided, since the lowest states are too close to rank with confidence."]}, "run_times": {"this_property": ["r²SCAN+rVV10 relaxation in a fixed cell, 9 runs (22 atoms, 168 k-points, spin-polarised): from 9 s (1 step) to 46 s (7 steps) on 16 vCPUs (AMD EPYC), summing to 3.8 min.", "r²SCAN+rVV10 single point with band energies, 3 runs (22 atoms, 168 k-points, spin-polarised): from 16 s (bands at 49 k-points) to 18 s (bands at 74 k-points) on 16 vCPUs (AMD EPYC), summing to 51 s.", "Together these used 74 vCPU-minutes."]}}